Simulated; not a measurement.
{"material": "amorphous SiO₂/largely crystalline HfO₂ with an oxide layer of 75% Ti and 25% V", "family": "dipole layers between amorphous silica and largely crystalline hafnia", "design": {"dopant": "V", "codopant": "Ti", "share": 75}, "added_cations_1e14_per_cm2": {"Ti": 5.44, "V": 1.81}, "method": "Learned potentials made this structure. NEP89 quenched the two films, and PET-MAD relaxed them, and then, with every mass set to 25 u, melted the middle of the stack at 5000 K, held it at 3200 K for 4.5 ps, cooled it to 1400 K in 9 ps and then to 100 K, and relaxed it. r²SCAN at 500 eV (PAW, Γ point, dipole correction) then relaxed it for up to 12 steps, towards 0.12 eV/Å. Atoms tagged 0 stayed where the potentials put them, and those tagged 2 moved as one body. The undoped stacks' and crystalline oxides' values were calculated beforehand in the DFT code, with the same PAW files. A threshold shift is the vacuum step of a blank, which is the same stack with a layer of HfO₂, less this stack's.", "check_against_measurements": "This method missed its check: for six elements, differences between mean shifts were 0.32 V off, where 0.25 was allowed and predicting no change gives 0.44. That supports a large change's direction, and not its size. The other quantities are unchecked. Measured with Ti alone, in other stacks: about +0.25 V for 1 nm of its oxide (Maeng et al., Applied Physics Letters 96, 082905, 2010). No measured shift was compared for V.", "limits": "There is no silicon channel, gate metal or fixed charge, and the layer was put at the interface by hand. The potentials have no explicit long-range electrostatics. PET-MAD's energies favour large dipoles more than r²SCAN's do, so it probably exaggerates differences between layers. The slab's free faces can set its gap. The melt's height is fixed by an assumed volume for each oxide, which the added thickness mostly repeats.", "note": "This is one small glass. Its step scatters from glass to glass by 0.6 to 1.2 V, depending on the layer, so only the mean of many is a prediction. A state's shares are as the DFT code divides it among the atoms, and another division would give other shares.", "zero_of_the_shifts": "The blank only adds HfO₂ to HfO₂, which should shift nothing, yet its vacuum step lies 0.26 ± 0.05 V from that of the stack with no layer, for an unknown cause. So the zero of these shifts is unsure by about that much, and those from the blank were mostly more negative than the measured ones. This layer's mean shift is negative from the blank and positive from the stack with no layer, so the calculation doesn't show which way it moves a threshold.", "threshold_shift_of_all_cells_V": {"mean": -0.18, "standard_error": 0.066, "cells": 126, "mean_from_the_stack_with_no_layer": 0.095}, "r2SCAN": {"vacuum_step_hafnia_less_silica_eV": -1.071, "slab_gap_eV": 2.106, "highest_filled_state_shares": {"O": 0.95, "Si": 0.0, "Hf": 0.05, "V": 0.0, "Ti": 0.0}, "lowest_empty_state_shares": {"O": 0.26, "Si": 0.0, "Hf": 0.04, "V": 0.69, "Ti": 0.0}, "threshold_shift_V": -0.357, "largest_force_left_eV_per_angstrom": 0.092, "dopants": {"Ti": {"effective_coordination_number": 4.12, "oxygen_bond_angstrom": 1.844, "share_of_its_oxygens_on_Si": 0.24, "share_of_its_oxygens_on_Hf": 0.57}, "V": {"effective_coordination_number": 4.29, "oxygen_bond_angstrom": 1.746, "share_of_its_oxygens_on_Si": 0.0, "share_of_its_oxygens_on_Hf": 0.89}}, "Si_O_Si_bridges": 44, "oxygens_on_one_Si": 8, "O_O_bonds": 0}, "structure_from_the_learned_potentials": {"cell_angstrom": [10.5, 10.5, 29.0], "elements": "O Si Si Si O O O Si O O O Si Si O Si O Si Si Si O Si O O Si O O O Si Si O O O O O Si O O Si O O Si O O O O Si O O Si O O O O Si O Si O O O Si Si O O Si O O O O O O O O O O O O O O O Hf O O O Hf O O O Hf O O Hf O Hf O O O O Hf O O O Hf O O Hf O O Hf Hf Hf O O O Hf O Hf O O O O O Hf Hf Hf Hf O O O Hf Hf O O Hf O O O Hf Hf Hf O Hf O O O O O O O V Ti O O Ti O O Ti O O O O Ti Ti O O V O O Ti O", "tags": "0011110000011011100100011010011000111010011111001101010011111000110111101221211111121212122121112112222112212112212122121212211112221222112122211111111111111111111111111", "positions_angstrom": [[3.377, 3.662, 5.783], [4.443, 4.417, 6.767], [7.499, 7.094, 8.546], [3.866, 2.819, 15.089], [1.163, 9.328, 17.013], [1.905, 7.08, 11.973], [4.053, 10.207, 8.231], [3.452, 9.07, 7.228], [10.32, 10.194, 5.596], [0.429, 7.787, 6.879], [9.6, 4.135, 7.094], [4.294, 9.067, 12.047], [4.764, 0.064, 9.601], [0.727, 4.237, 5.139], [4.904, 4.102, 12.622], [3.787, 1.182, 10.277], [0.524, 7.088, 11.133], [1.226, 7.245, 8.228], [0.24, 4.218, 8.213], [4.93, 3.786, 11.01], [5.361, 7.169, 6.711], [0.87, 9.965, 8.051], [9.397, 2.346, 5.105], [8.233, 7.739, 11.329], [0.999, 1.19, 9.813], [4.699, 8.564, 6.324], [8.183, 9.876, 14.002], [9.644, 3.925, 5.507], [10.428, 0.563, 8.726], [2.811, 9.584, 12.362], [9.059, 0.229, 9.488], [4.219, 6.012, 6.644], [7.773, 5.666, 7.738], [6.551, 6.678, 5.719], [2.278, 1.76, 10.634], [8.671, 5.419, 14.195], [9.955, 3.719, 9.53], [0.819, 9.331, 6.551], [4.58, 2.863, 13.597], [2.749, 7.837, 8.066], [1.814, 3.294, 5.985], [8.002, 8.673, 8.341], [2.024, 1.667, 12.263], [5.274, 9.885, 13.035], [6.26, 4.749, 13.185], [3.349, 6.392, 11.756], [6.019, 4.172, 6.374], [0.948, 5.666, 8.324], [7.701, 9.861, 9.46], [6.368, 0.304, 9.292], [9.992, 1.498, 7.473], [9.789, 7.913, 11.776], [1.41, 1.772, 5.575], [3.781, 4.197, 9.882], [2.364, 9.515, 6.1], [7.235, 5.285, 6.229], [4.452, 7.468, 12.191], [2.446, 3.346, 10.257], [0.713, 7.76, 9.675], [9.767, 4.206, 11.065], [7.688, 5.415, 12.901], [4.112, 3.984, 8.291], [5.928, 7.349, 8.239], [10.37, 1.303, 5.891], [8.067, 6.764, 10.018], [0.144, 5.541, 11.107], [1.483, 3.366, 7.583], [7.572, 9.149, 10.924], [4.715, 9.262, 10.515], [8.299, 4.571, 11.648], [3.472, 5.767, 10.252], [8.346, 4.826, 5.112], [8.476, 1.396, 20.186], [3.329, 5.278, 22.077], [10.328, 0.027, 22.074], [6.704, 1.738, 18.164], [6.827, 7.806, 21.887], [5.056, 1.49, 20.152], [2.416, 2.1, 14.736], [3.154, 7.916, 19.678], [8.785, 3.786, 19.553], [1.555, 3.912, 19.831], [4.735, 6.582, 20.111], [10.328, 3.804, 23.463], [9.11, 9.19, 19.312], [8.577, 2.51, 23.834], [6.5, 9.692, 18.436], [1.578, 1.141, 22.357], [10.292, 3.024, 12.021], [5.077, 7.763, 23.842], [3.329, 3.803, 23.459], [8.551, 9.526, 16.675], [5.08, 1.14, 22.357], [3.593, 4.564, 18.305], [1.665, 6.558, 20.18], [1.518, 9.126, 19.871], [3.327, 2.552, 21.873], [6.774, 8.293, 16.984], [1.687, 1.398, 20.267], [1.582, 4.951, 23.893], [3.328, 0.025, 22.071], [8.578, 6.396, 22.374], [1.577, 2.51, 23.827], [8.828, 4.451, 16.695], [1.556, 5.282, 18.295], [8.578, 10.207, 23.89], [10.329, 5.28, 22.081], [8.456, 5.502, 18.582], [10.327, 9.06, 23.469], [8.333, 0.267, 18.39], [3.494, 4.357, 15.535], [5.078, 2.509, 23.829], [10.321, 2.556, 21.876], [1.754, 0.136, 18.555], [5.079, 4.95, 23.892], [10.291, 7.82, 19.833], [10.319, 7.807, 21.888], [8.575, 7.764, 23.849], [1.33, 4.627, 13.561], [6.827, 2.554, 21.874], [9.944, 7.722, 15.007], [8.578, 1.143, 22.359], [6.747, 2.851, 19.813], [5.08, 6.392, 22.37], [6.83, 3.802, 23.462], [5.927, 10.104, 16.054], [3.217, 1.538, 18.215], [10.418, 0.901, 18.519], [5.078, 0.664, 17.623], [3.328, 9.059, 23.466], [6.83, 5.279, 22.079], [1.579, 10.206, 23.888], [10.424, 2.541, 19.738], [5.077, 10.205, 23.888], [1.575, 7.764, 23.841], [8.58, 4.952, 23.895], [2.322, 0.18, 13.917], [3.399, 2.838, 19.814], [6.828, 9.058, 23.468], [8.183, 6.811, 16.948], [1.578, 6.393, 22.371], [6.829, 0.025, 22.074], [3.326, 7.803, 21.885], [8.633, 6.581, 20.233], [5.055, 4.018, 20.18], [3.623, 9.413, 18.188], [2.642, 7.261, 15.114], [10.262, 2.801, 14.85], [5.035, 5.466, 18.772], [6.424, 9.514, 14.383], [3.671, 5.188, 12.822], [6.602, 4.641, 18.521], [2.26, 5.524, 14.893], [2.666, 7.021, 17.91], [7.448, 6.976, 12.499], [2.671, 8.524, 16.513], [0.468, 10.427, 14.378], [6.446, 7.879, 15.028], [0.474, 3.356, 17.732], [3.294, 9.867, 15.441], [0.928, 2.927, 13.416], [9.46, 6.131, 15.665], [0.841, 5.466, 16.112], [5.491, 6.77, 17.712], [9.781, 3.029, 16.467], [4.752, 2.031, 16.14], [8.844, 1.73, 16.814], [9.558, 9.501, 15.104], [10.345, 6.337, 18.354]]}, "structure_after_r2SCAN": {"cell_angstrom": [10.5, 10.5, 29.0], "elements": "O Si Si Si O O O Si O O O Si Si O Si O Si Si Si O Si O O Si O O O Si Si O O O O O Si O O Si O O Si O O O O Si O O Si O O O O Si O Si O O O Si Si O O Si O O O O O O O O O O O O O O O Hf O O O Hf O O O Hf O O Hf O Hf O O O O Hf O O O Hf O O Hf O O Hf Hf Hf O O O Hf O Hf O O O O O Hf Hf Hf Hf O O O Hf Hf O O Hf O O O Hf Hf Hf O Hf O O O O O O O V Ti O O Ti O O Ti O O O O Ti Ti O O V O O Ti O", "tags": "0011110000011011100100011010011000111010011111001101010011111000110111101221211111121212122121112112222112212112212122121212211112221222112122211111111111111111111111111", "positions_angstrom": [[3.377, 3.662, 5.783], [4.443, 4.417, 6.767], [7.492, 7.067, 8.571], [3.883, 2.519, 15.046], [1.065, 8.888, 16.98], [1.92, 6.942, 12.018], [4.053, 10.207, 8.231], [3.452, 9.07, 7.228], [10.32, 10.194, 5.596], [0.429, 7.787, 6.879], [9.6, 4.135, 7.094], [4.335, 8.898, 12.036], [4.774, -0.034, 9.623], [0.727, 4.237, 5.139], [4.911, 3.936, 12.614], [3.801, 1.064, 10.332], [0.559, 6.98, 11.148], [1.226, 7.245, 8.228], [0.24, 4.218, 8.213], [4.951, 3.679, 10.99], [5.361, 7.169, 6.711], [0.87, 9.965, 8.051], [9.397, 2.346, 5.105], [8.269, 7.644, 11.366], [1.006, 1.154, 9.807], [4.699, 8.564, 6.324], [8.237, 9.429, 13.998], [9.644, 3.925, 5.507], [10.428, 0.563, 8.726], [2.86, 9.398, 12.392], [9.065, 0.213, 9.496], [4.219, 6.012, 6.644], [7.773, 5.666, 7.738], [6.551, 6.678, 5.719], [2.295, 1.65, 10.643], [8.675, 5.137, 14.167], [9.959, 3.664, 9.504], [0.819, 9.331, 6.551], [4.6, 2.666, 13.56], [2.749, 7.837, 8.066], [1.814, 3.294, 5.985], [8.03, 8.631, 8.387], [1.995, 1.458, 12.249], [5.351, 9.664, 13.025], [6.262, 4.595, 13.166], [3.355, 6.242, 11.797], [6.019, 4.172, 6.374], [0.948, 5.666, 8.324], [7.734, 9.807, 9.518], [6.379, 0.217, 9.358], [9.992, 1.498, 7.473], [9.825, 7.787, 11.816], [1.41, 1.772, 5.575], [3.789, 4.111, 9.888], [2.364, 9.515, 6.1], [7.235, 5.285, 6.229], [4.495, 7.298, 12.173], [2.475, 3.236, 10.281], [0.741, 7.709, 9.709], [9.772, 4.109, 11.047], [7.69, 5.259, 12.884], [4.112, 3.984, 8.291], [5.928, 7.349, 8.239], [10.37, 1.303, 5.891], [8.054, 6.707, 10.036], [0.172, 5.43, 11.115], [1.483, 3.366, 7.583], [7.648, 9.082, 10.981], [4.715, 9.132, 10.495], [8.298, 4.469, 11.599], [3.451, 5.661, 10.278], [8.346, 4.826, 5.112], [8.369, 0.928, 20.143], [3.22, 4.776, 22.035], [10.219, -0.475, 22.032], [6.619, 1.263, 18.112], [6.719, 7.304, 21.845], [4.955, 1.005, 20.105], [2.425, 1.826, 14.698], [3.055, 7.438, 19.646], [8.71, 3.319, 19.483], [1.445, 3.433, 19.796], [4.632, 6.09, 20.082], [10.22, 3.302, 23.42], [9.014, 8.729, 19.301], [8.468, 2.009, 23.792], [6.398, 9.215, 18.368], [1.469, 0.639, 22.314], [10.268, 2.878, 11.958], [4.969, 7.261, 23.8], [3.22, 3.301, 23.417], [8.495, 9.055, 16.662], [4.971, 0.638, 22.314], [3.48, 4.103, 18.27], [1.564, 6.075, 20.131], [1.416, 8.64, 19.819], [3.218, 2.05, 21.831], [6.683, 7.814, 16.925], [1.598, 0.92, 20.226], [1.473, 4.449, 23.851], [3.219, -0.477, 22.029], [8.469, 5.894, 22.332], [1.469, 2.008, 23.785], [8.783, 4.027, 16.639], [1.459, 4.83, 18.269], [8.47, 9.705, 23.848], [10.22, 4.778, 22.039], [8.33, 5.034, 18.532], [10.218, 8.558, 23.427], [8.241, -0.21, 18.335], [3.524, 4.045, 15.537], [4.97, 2.007, 23.786], [10.212, 2.054, 21.833], [1.652, -0.324, 18.537], [4.97, 4.448, 23.85], [10.179, 7.338, 19.792], [10.21, 7.305, 21.846], [8.467, 7.262, 23.807], [1.344, 4.358, 13.539], [6.718, 2.052, 21.832], [9.992, 7.33, 15.045], [8.469, 0.642, 22.317], [6.664, 2.353, 19.77], [4.972, 5.89, 22.328], [6.721, 3.301, 23.42], [5.92, 9.708, 15.991], [3.125, 1.074, 18.162], [10.319, 0.441, 18.49], [4.988, 0.216, 17.538], [3.22, 8.557, 23.424], [6.722, 4.777, 22.037], [1.471, 9.704, 23.845], [10.318, 2.074, 19.703], [4.968, 9.704, 23.846], [1.467, 7.262, 23.799], [8.471, 4.45, 23.852], [2.29, -0.094, 13.974], [3.293, 2.359, 19.777], [6.72, 8.556, 23.426], [8.13, 6.39, 16.916], [1.47, 5.891, 22.328], [6.72, -0.476, 22.032], [3.217, 7.302, 21.843], [8.527, 6.092, 20.186], [4.954, 3.534, 20.133], [3.536, 8.947, 18.163], [2.637, 6.926, 15.077], [10.243, 2.448, 14.78], [4.937, 4.964, 18.753], [6.463, 9.112, 14.353], [3.676, 5.018, 12.841], [6.509, 4.131, 18.487], [2.267, 5.187, 14.904], [2.56, 6.58, 17.869], [7.495, 6.841, 12.526], [2.602, 8.127, 16.502], [0.451, 10.095, 14.412], [6.348, 7.454, 14.984], [0.403, 2.883, 17.666], [3.214, 9.554, 15.496], [0.891, 2.679, 13.346], [9.467, 5.74, 15.685], [0.836, 5.053, 16.102], [5.428, 6.268, 17.69], [9.718, 2.594, 16.402], [4.718, 1.645, 16.073], [8.792, 1.276, 16.725], [9.58, 9.093, 15.142], [10.234, 5.86, 18.304]]}, "run_times": ["melt and quench of 2 cells with the learned potential PET-MAD, 64 runs (169 atoms): 1,965 to 6,290 s each on 4 vCPUs (AMD EPYC, Intel Xeon).", "r²SCAN relaxation, 128 runs (169 atoms): 113 to 1,026 s each on 16 vCPUs (AMD EPYC, Intel Xeon).", "HSE06 single point, 4 runs (169 atoms): 698 to 1,092 s each on 16 vCPUs (AMD EPYC, Intel Xeon)."]}